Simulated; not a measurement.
{"series": "CCHCHCHCHCC*, on the clean faces of conductors", "what_changes": "the face", "about": "These values are gathered from the members' own records, and the series may have further members that aren't given here. A pair of members is compared in the methods that have both. The methods disagree on it if two put it in opposite orders, each by more than any stated margin, and it's otherwise too close to tell if one is within that margin. Signs are counted likewise. A percentage is null where the mean size is within the margin. Agreement between methods doesn't show that they're right.", "quantities": [{"quantity": "the energy of 7 CH4(g) → CCHCHCHCHCC* + 12 H2(g), in eV", "methods_and_checks": ["Plane-wave PAW DFT. rev-vdW-DF2 made the structures and vibrations, from starts that learned potentials proposed, and r²SCAN+rVV10, optB88-vdW and RPBE are single points on those structures. optB88-vdW is close kin to rev-vdW-DF2, so their agreement shows little, and RPBE has no dispersion, so it binds large fragments too weakly. A star marks what is adsorbed. Each fragment is alone in its cell on a clean face, where a film that grows is crowded and rough. Energies are electronic, with no zero-point energy unless they say so. Against 9 binding energies of H, O and small molecules on Ru, Rh and Ir, derived from measurements, the mean absolute error was 0.33 eV (29% of the mean size) in rev-vdW-DF2, 0.49 (43%) in r²SCAN+rVV10, 0.33 (29%) in optB88-vdW and 0.29 (25%) in RPBE. In rev-vdW-DF2, all of them were too strong. RPBE's error is mostly that of NH₃ and two alkanes, which it binds too weakly or not at all. In rev-vdW-DF2, 7 differences between them of over 0.2 eV (0.61 on average) were 25% off, and 100% had the right sign. So rev-vdW-DF2 missed our pass mark (0.2 eV and 25%, with differences under 50% off and 85% right in sign). Trends between faces are barely tested. No measured case had a halogen, a precursor or a large ligand, or was on Mo or a compound."], "members": [{"member": "Mo(110)", "rev-vdW-DF2": 5.32, "r²SCAN+rVV10": 6.03, "optB88-vdW": 5.48, "RPBE": 7.71}, {"member": "Ru(10-15)", "rev-vdW-DF2": 5.85, "r²SCAN+rVV10": 6.61, "optB88-vdW": 6.09, "RPBE": 8.31}, {"member": "θ-CuAl₂(101)", "rev-vdW-DF2": 10.03, "r²SCAN+rVV10": 11.22, "optB88-vdW": 9.77, "RPBE": 11.89}], "agreement": {"margin": 0.05, "all methods but RPBE": {"on_each_member's_sign": {"agree": 3, "disagree": 0}, "on_each_pair's_order": {"agree": 3, "disagree": 0}}, "all methods": {"on_each_member's_sign": {"agree": 3, "disagree": 0}, "on_each_pair's_order": {"agree": 3, "disagree": 0}}, "r²SCAN+rVV10 against rev-vdW-DF2": {"on_each_member's_sign": {"agree": 3, "disagree": 0}, "on_each_pair's_order": {"agree": 3, "disagree": 0}, "mean_difference": 0.887, "mean_absolute_difference_as_percent_of_the_mean_size": 12.5, "mean_absolute_difference_in_changes_between_members_as_percent_of_their_mean_size": 10.2}, "optB88-vdW against rev-vdW-DF2": {"on_each_member's_sign": {"agree": 3, "disagree": 0}, "on_each_pair's_order": {"agree": 3, "disagree": 0}, "mean_difference": 0.0467, "mean_absolute_difference_as_percent_of_the_mean_size": 3.1, "mean_absolute_difference_in_changes_between_members_as_percent_of_their_mean_size": 10.6}, "RPBE against rev-vdW-DF2": {"on_each_member's_sign": {"agree": 3, "disagree": 0}, "on_each_pair's_order": {"agree": 3, "disagree": 0}, "mean_difference": 2.24, "mean_absolute_difference_as_percent_of_the_mean_size": 31.7, "mean_absolute_difference_in_changes_between_members_as_percent_of_their_mean_size": 12.7}}}]}